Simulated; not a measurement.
{"formula": "Nb6Cr5Al", "space_group": "Immm", "property": "Bader charges", "method": {"name": "r²SCAN, with Bader's analysis of the density", "program": "our DFT code", "known_error": "In our tests on over 100 crystals, our DFT code's and VASP's mean charges of an element differed by 0.01 e in the median, and by about 0.3 e at most, in perchlorates, where our DFT code's match a calculation with all the electrons."}, "notes": ["Sites are numbered by element in the order of the structure's list, and are given only where an element's atoms differ by 0.05 e or more.", "A Bader charge is not an oxidation state: in a salt it's usually smaller, and in an alloy it also counts how the atoms share the space.", "Our own script averages the atoms' charges, and gives any maximum of the density on a bond between two like atoms of a non-metal or metalloid to those atoms.", "Electrons between the atoms, as in an electride, count as an atom's unless the density has a maximum there.", "The remaining notes are on the crystal's structure and ground state.", "r²SCAN puts the magnetic metals Cr, Fe and Co too low in energy beside many of their compounds, so one that has been made can seem unstable, most of all where that element is among its competing phases."], "caution": "The crystal's structure or ground state is in some doubt; see the notes after the results.", "values": {"mean_charges_e": {"Nb": 0.32, "Cr": -0.36, "Al": -0.13}, "charges_of_unlike_sites_e": {"Nb1": 0.27, "Nb2": 0.34, "Cr1": -0.4, "Cr2": -0.33, "Cr3": -0.36}, "mean_basin_volumes_Å3": {"Nb": 16.1, "Cr": 14.1, "Al": 14.0}}, "structure": {"cell": {"a": 4.384, "b": 6.26, "c": 13.213}, "sites": [["Nb", "4g", 0, 0.238, 0], ["Nb", "8l", 0, 0.2546, 0.3302], ["Cr", "2b", 0, 0.5, 0.5], ["Cr", "4i", 0, 0, 0.1689], ["Cr", "4j", 0.5, 0, 0.3399], ["Al", "2c", 0.5, 0.5, 0]], "relaxed_in": "r²SCAN", "starting_structure": "a guess, made by putting other elements into a known structure and scaling its cell"}, "ground_state": {"method": "r²SCAN", "program": "our DFT code", "energy_above_hull_meV_per_atom": 190, "magnetic_order": "ferromagnetic", "kind_of_order_is_decided_in_this_method": false}, "notes_on_the_results": {"notes": ["The remaining notes are on the crystal's structure and ground state.", "The magnetic order is undecided, since the lowest states are too close to rank with confidence. DFT often gives a metal weak moments that the real one lacks, so this one's may not be real."]}, "run_times": {"this_property": ["Our DFT code, r²SCAN single point with Bader charges (12 atoms, 480 k-points, spin-polarised): 77 s on 16 vCPUs (AMD EPYC)."]}}